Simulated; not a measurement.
{"formula": "Gd3Ni6Al2", "space_group": "Im-3m", "property": "electric field gradients and quadrupole couplings", "method": {"name": "r²SCAN", "program": "our DFT code", "known_error": "In our tests on 74 crystals, none a known magnet or with a U, 83 quadrupole couplings lay typically 10% from the measured ones, but small ones can be far off, and in four salts with nearly degenerate d orbitals Fe's Mössbauer splittings were mostly 1.6 to 3 times too large."}, "notes": ["The gradients are for atoms at rest. Vzz is the tensor's principal value of largest size. A coupling is the size of eQVzz/h, for the isotope's tabulated quadrupole moment Q (Stone, IAEA, INDC(NDS)-0833, 2021).", "Spin–orbit coupling is left out, which can move the gradients at and beside Gd. In our tests it moved some heavy elements' by next to nothing, and Bi's in Bi₂Se₃ by over half.", "The gradient at Ni is less sure than the known error says. In our repeats of gradients over 0.3 × 10²¹ V/m² that passed our other checks, our DFT code's and VASP's sizes differed by over a quarter at 17 of 48 sites of Ni and 12 of 44 of Ir, against 4% of all others.", "The gradient at Gd is less sure than the known error says: in our tests on three metals, Gd's was 0.4 to 1.6 times the measured one.", "The gradients are those of the magnetic state, whose order, uneven filling of the orbitals or slight distortion can give a site a gradient or an asymmetry that the structure's symmetry forbids. Where it makes a site's atoms differ, the largest is given. An NQR line leaves out the hyperfine field of that order, which would split it.", "The remaining notes are on the crystal's structure and ground state.", "r²SCAN can choose the wrong magnetic order in a metal."], "caution": "Some of these results are doubtful; see the notes after them.", "values": {"sites": {"Gd": {"Vzz_1e21_V_per_m2": 16.2, "asymmetry": 0.0, "isotope": "155Gd", "quadrupole_coupling_size_MHz": 497, "highest_NQR_line_MHz": 248}, "Ni": {"Vzz_1e21_V_per_m2": -2.7, "asymmetry": 0.39, "isotope": "61Ni", "quadrupole_coupling_size_MHz": 10.6, "highest_NQR_line_MHz": 5.41}, "Al": {"Vzz_1e21_V_per_m2": 2.39, "asymmetry": 0.0, "Vzz_axis": "along ⟨111⟩", "isotope": "27Al", "quadrupole_coupling_size_MHz": 8.48, "highest_NQR_line_MHz": 2.54}}}, "structure": {"cell": {"a": 8.914}, "sites": [["Gd", "12e", 0.2938, 0, 0], ["Ni", "24h", 0, 0.3329, 0.3329], ["Al", "8c", 0.25, 0.25, 0.25]], "relaxed_in": "r²SCAN", "starting_structure": "a measured one from the Crystallography Open Database"}, "ground_state": {"method": "r²SCAN", "program": "our DFT code", "energy_above_hull_meV_per_atom": 0, "magnetic_order": "ferromagnetic"}, "notes_on_the_results": {"notes": ["Among the atoms of Al, Vzz lies along 4 different directions.", "By Löwdin's projections, Al's p orbital along the axis of Vzz holds 0.81 electrons, and the two across it 0.87 each on average. These counts move charge from anions to cations, so they compare only between sites with like neighbours, and to about 0.03 electron. In our tests an imbalance of under 0.2 electron followed the gradient poorly.", "At Gd and Ni, a coarser mesh of k-points may change the gradient by up to a quarter, or by 0.04 × 10²¹ V/m² where it is small."]}, "run_times": {"this_property": ["Our DFT code, r²SCAN single point with electric field gradients, 2 runs (22 atoms, spin-polarised): 60 s (7×7×7 k-mesh) and 87 s (500 k-points) on 16 vCPUs (Intel Xeon).", "Our DFT code, r²SCAN single point (22 atoms, 256 k-points, spin-polarised): 1.7 min on 16 vCPUs (Intel Xeon).", "Together these used 67 vCPU-minutes."]}}